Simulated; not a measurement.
{"property": "binding of a point defect to a dislocation", "host": "AlAs", "host_structure": "zinc-blende", "dislocation": "30° Shockley partial", "burgers_vector": "1/6⟨112⟩, 2.32 Å long", "line": "⟨110⟩", "glide_plane": "{111}", "core": "Al core", "form": "glide set, with its core atoms paired along the line", "defect": "N in place of As", "series": ["Substitutes for As, and its vacancy, at the 30° Shockley partial (Al core) in AlAs, by defect", "N in place of As at the dislocations of AlAs, by dislocation"], "definition": "The defect's energy in the perfect crystal less that at its best place found at the core, each over the same cell without it, so that a positive value means attraction. The defect is defined by the atoms added and removed, and may take any shape. The main value has the Fermi level at the middle of each method's own gap, and on each side the charge that HSE06 makes stable there, among those found. The cores' own bands keep their filling.", "cell": "A periodic cell of 576 atoms, 16.1 Å long along the line, has two straight dislocations of opposite sign, joined by a ribbon of intrinsic stacking fault. Each lies 19 Å from the nearest other, and the cell was strained to cancel its mean stress, except along the line. The two cores are chemically unlike, and can carry opposite charges, which shifts each one's electrostatic potential. One dislocation takes the defect.", "method": "Plane-wave PAW DFT in our DFT code, at 0 K, with no vibrations or spin–orbit coupling. Every run has a cutoff of 330 eV (the middle of its fade, and below the program's default for many elements), with our DFT code's larger frozen core for As, and Gaussian smearing of 0.01 eV. r²SCAN relaxed the structures, at its own lattice. The values in HSE06 and a dielectric-dependent r²SCAN hybrid (12.1% exact exchange, which is 1/ε∞ in r²SCAN) are single points on those. Each supercell's energy follows our DFT code's search for lower electronic states, magnetic ones included. The reference is a perfect supercell of 576 atoms with the same length along the line. Forces are under 0.02 eV/Å, at the k-point (¼, ¼, ¼). Charged cells have Kumagai and Oba's correction, with r²SCAN's static permittivity (a mean of 10.3), and the two cells are aligned by the potential at the atoms farthest from the cores. A charge counts only where our own test finds its carriers bound to the defect, and not spread through the cell or along a core. A carrier that only a hybrid's own relaxation would trap is missed.", "search": "At the core the learned potential PET-MAD made 68 relaxations, from unlike sites and from random leaps. At each charge of the main search another learned potential relaxed 48 starts. DFT relaxed 28 structures: the lowest of those and some sites picked for their strain or bonding, and at other charges its own lowest and some with a bond opened. The perfect crystal was searched likewise, with 4 in DFT.", "known_errors": "This kind of calculation missed its small check against measurements. In Si, r²SCAN binds neutral O 44% and neutral B 90% more strongly than measured, and neutral Au 53% more weakly, though measurements average over sites. A weaker check of sites, mostly against images of nitride alloys, passed with 9 of 10: in eight cases in GaN, AlN and diamond (four from one experiment) r²SCAN puts the solute on the observed side of the core, as its size alone would, and in GaN it picks the dislocation that gathers more Al, but not the one that gathers more Mg. Binding energies in other hosts, and the charge levels, are unchecked. In 15 repeats, a cell with 1.8 times the atoms changed r²SCAN's binding by 0.025 eV (3%) on average, and by up to 0.08 eV (20%) for a charged dopant in GaAs. In 5, a longer line changed it by 0.016 eV (1%) on average. In 29 random cases, two searches from different seeds, one twice as wide and neither with exchanges of atoms, gave main values within 0.05 eV in 25. For a vacancy and an interstitial in SiC they differed by 0.6 and 0.7 eV (19 and 66%). In 6 cases the energy at some charge differed by over 0.1 eV, so the other charges and the levels are less sure. On 67 bindings in 14 semiconductors, r²SCAN in VASP differed by 0.024 eV (2%) on average, and at most by 0.18 eV (43%), for Cu in InP. That leaves out five in which VASP ended in another spin state, and those in which it gave no value. In 58 tests of r²SCAN, PBEsol and RPBE on small cells, these settings gave forces within 0.5% of those at 600 eV with the default cores.", "charge": {"at_the_core": 0, "in_the_perfect_crystal": 0}, "binding_energy_eV": {"r²SCAN": 0.68, "HSE06": 0.69, "dielectric-dependent r²SCAN hybrid": 0.71}, "agreement": "All find attraction. They span 0.03 eV, or 4% of their mean size.", "by_charge": {"+3": {"r²SCAN at the core": "4 Al at 1.95–2.03 Å, 1.0 μB, but not stable while the clean core is neutral, so the core itself may hold these carriers", "r²SCAN in the perfect crystal": "not calculated"}, "+2": {"r²SCAN at the core": "4 Al at 1.95–2.02 Å, 0.0 μB, but not stable while the clean core is neutral, so the core itself may hold these carriers", "r²SCAN in the perfect crystal": "leaves holes in a band"}, "+1": {"r²SCAN at the core": "4 Al at 1.95–2.02 Å, 1.0 μB, but not stable while the clean core is neutral, so the core itself may hold these carriers", "r²SCAN in the perfect crystal": "not calculated"}, "0": {"r²SCAN at the core": "4 Al at 1.96–2.02 Å, 0.0 μB", "r²SCAN in the perfect crystal": "4 Al at 2.02–2.03 Å, 0.0 μB", "binding_eV": {"r²SCAN": 0.68, "HSE06": 0.69}}, "−2": {"r²SCAN at the core": "changes the other dislocation's bonds, probably by passing carriers to it", "r²SCAN in the perfect crystal": "leaves electrons in a band"}}, "charge_levels": {"about": "Transitions between the charges that count, in eV above the perfect crystal's valence edge, so with no shallow, hydrogen-like ones. HSE06 has only the charges that r²SCAN makes stable, or nearly so, in or near its gap, at the core or in the crystal. The core's are given only within the window in which the clean core stays neutral, as judged by the clean array's bands and by opening a bond to trap two carriers.", "r²SCAN": {"crystal's_gap": 1.81, "in_the_perfect_crystal": "none found", "window": [0.69, 1.4], "at_the_core": "none found", "binding_eV_with_the_Fermi_level_at_the_window's_ends": [0.7, 0.68]}, "HSE06": {"crystal's_gap": 2.09, "in_the_perfect_crystal": "none found", "window": [0.86, 1.83], "at_the_core": "none found", "binding_eV_with_the_Fermi_level_at_the_window's_ends": [0.71, 0.69]}}, "by_place": {"about": "r²SCAN's binding at each unlike place that it relaxed, with the charge 0 there and in the perfect crystal. It leaves out 1 where the defect didn't hold that charge or the other dislocation changed, which may be lower.", "columns": ["x from the core's middle (Å)", "y", "the clean site's volume (% over the crystal's)", "nearest atoms", "binding (eV)"], "rows": [[0.1, 3.0, -1.0, "4 Al at 1.96–2.02 Å", 0.68], [0.1, 3.0, -0.2, "4 Al at 1.96–2.02 Å", 0.65], [-2.1, -0.5, -0.8, "4 Al at 1.99–2.01 Å", 0.45], [-1.0, 6.2, -2.2, "4 Al at 1.99–2.02 Å", 0.42], [2.3, -0.5, 0.3, "4 Al at 2.00–2.01 Å", 0.33], [8.8, -10.4, 0.0, "4 Al at 2.02–2.03 Å", -0.01, "between the dislocations"], [2.2, -0.4, 8.7, "4 Al at 2.00–2.08 Å", -0.34], [-0.5, -3.7, 4.3, "4 Al at 1.98–2.15 Å", -0.72]]}, "structures_in_r²SCAN": {"about": "Of the main states. Atoms are given in Å from the guest, with z along the line, and at the core y normal to {111}. The crystal's nearest neighbours are 2.46 Å apart. A Löwdin charge depends on its basis, and suits only a comparison of the two places.", "clean_core": {"period_ang": 8.03, "in_8.03_ang_of_line": {"rings_of_3_4_5_or_7_atoms": {"5": 3}, "atoms_without_their_four_usual_neighbours": {"Al bonded to 1 Al and 3 As": 2}}, "shortest_and_longest_bonds_ang": {"Al–As": [2.41, 2.56], "Al–Al": [2.59, 2.59]}, "least_and_greatest_bond_angle_deg": [87, 128]}, "at_the_core": {"ang_from_the_core's_middle": 3.0, "side": "the extra half-plane's (compressed)", "clean_site's_Voronoi_volume_percent_over_the_crystal's": -1.0, "clean_site's_neighbours": {"Al": 4}, "electron's_potential_energy_at_the_clean_site_over_the_far_atoms'_eV": 0.4, "nearest_atoms": "4 Al at 1.96–2.02 Å", "ang_off_its_site": 0.07, "host_atoms_that_moved_over_0.3_bonds": 0, "Lowdin_charge_e": -0.96, "moment_added_to_the_cell_muB": 0.0, "atoms": ["N 0.00 0.00 0.00", "Al -0.92 0.55 -1.64", "Al 1.88 0.57 -0.16", "Al -0.90 0.60 1.70", "Al -0.02 -1.95 0.51", "As 3.28 -0.19 1.72", "As -3.27 -0.19 -1.80", "As -1.11 3.03 -1.98", "As 2.26 3.03 -0.16", "As -1.12 3.07 1.92", "As 1.87 -3.33 -0.48", "Al 0.02 -2.25 3.14", "As -3.25 -0.19 2.09", "As 0.01 -0.09 -3.89", "As 0.01 0.04 3.93", "As 3.29 -0.16 -2.15", "As -2.05 -3.38 0.22"]}, "in_the_perfect_crystal": {"nearest_atoms": "4 Al at 2.02–2.03 Å", "ang_off_its_site": 0.0, "host_atoms_that_moved_over_0.3_bonds": 0, "Lowdin_charge_e": -0.94, "moment_added_to_the_cell_muB": 0.0, "relaxation_volume_from_the_cell's_pressure_ang3": -34.7, "atoms": ["N 0.00 0.00 0.00", "Al 0.00 -2.02 0.00", "Al 1.91 0.67 0.00", "Al -0.95 0.67 1.66", "Al -0.95 0.67 -1.66", "As 3.36 0.00 -1.94", "As 1.11 -3.17 -1.94", "As -1.12 3.16 -1.95", "As 3.36 0.00 1.94", "As 1.11 -3.17 1.94", "As -1.12 3.16 1.95", "As -3.35 0.00 -1.95", "As -3.35 0.00 1.95", "As 2.24 3.16 0.00", "As -2.23 -3.17 0.00", "As -0.01 0.00 -3.90", "As -0.01 0.00 3.90"]}}, "run_times": ["r²SCAN relaxation of the host alone in the dipole's cell, with a search for lower electronic states, in our DFT code (576 atoms): 28 s on one H100.", "a search of a defect's sites and shapes, with the learned potential PET-MAD, 2 runs (576 atoms): 188 to 261 s each on 16 vCPUs (AMD EPYC).", "r²SCAN relaxation of the defect in the dipole's cell, with a search for lower electronic states, in our DFT code, 28 runs (576 atoms): 29 to 143 s each on one H100.", "relaxations with a learned potential, and not DFT, 8 runs (576 atoms): 4 to 14 s each on one shared H100.", "r²SCAN relaxation of the host after the guest has left, in the dipole's cell, with a search for lower electronic states, in our DFT code, 4 runs (576 atoms): 29 to 49 s each on one H100.", "HSE06 single point of the defect in the dipole's cell, with a search for lower electronic states, in our DFT code, 5 runs (576 atoms): 51 to 53 s each on one H100.", "HSE06 single point of the host alone in the dipole's cell, with a search for lower electronic states, in our DFT code (576 atoms): 48 s on one H100.", "r²SCAN relaxation of carriers that the clean core traps, in the dipole's cell, with a search for lower electronic states, in our DFT code, 2 runs (576 atoms): 27 to 141 s each on one H100.", "HSE06 single point of carriers that the clean core traps, in the dipole's cell, with a search for lower electronic states, in our DFT code (576 atoms): 49 s on one H100.", "dielectric-dependent r²SCAN hybrid single point of the defect in the dipole's cell, with a search for lower electronic states, in our DFT code (576 atoms): 71 s on one H100.", "dielectric-dependent r²SCAN hybrid single point of the host alone in the dipole's cell, with a search for lower electronic states, in our DFT code (576 atoms): 67 s on one H100.", "r²SCAN relaxation of the host alone in the perfect supercell, with a search for lower electronic states, in our DFT code (576 atoms): 24 s on one H100.", "r²SCAN relaxation of the defect in the perfect supercell, with a search for lower electronic states, in our DFT code, 4 runs (576 atoms): 28 to 41 s each on one H100.", "HSE06 single point of the defect in the perfect supercell, with a search for lower electronic states, in our DFT code (576 atoms): 51 s on one H100.", "HSE06 single point of the host alone in the perfect supercell, with a search for lower electronic states, in our DFT code (576 atoms): 50 s on one H100.", "dielectric-dependent r²SCAN hybrid single point of the defect in the perfect supercell, with a search for lower electronic states, in our DFT code (576 atoms): 73 s on one H100.", "dielectric-dependent r²SCAN hybrid single point of the host alone in the perfect supercell, with a search for lower electronic states, in our DFT code (576 atoms): 72 s on one H100."]}